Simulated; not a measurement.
{"formula": "RbLiSeO3·2H2O", "space_group": "P1", "property": "relaxed structure and formation energy", "method": {"name": "r²SCAN", "program": "dft", "known_error": "On oxides and halides in our tests, it missed measured formation enthalpies by 0.07 eV per atom and volumes by 1% on average. Its competing phases and elements may have used any of our builds. Put on one zero, their energies agreed within 0.13 meV per atom in nine of ten, but about one magnetic run in fifty ended in another state."}, "notes": ["A learned potential took the relaxation's first steps, and DFT finished it. No distortion of lower symmetry was looked for, except any that an order of spins or orbitals brings, so the crystal may be unstable against one.", "The hull is built from a list of measured and predicted phases of these elements, in the same method. Most of those were relaxed by a learned potential and then loosely by DFT, which in a few left the potential's cell as it was.", "The formation energy leaves out zero-point energy, which matters with so much hydrogen.", "A label such as H1 counts that element's sites, in the structure's order.", "Our list of phases has no other structure of this formula, so none was compared.", "The gap in r²SCAN is typically 20 to 30% too narrow, by our tests."], "values": {"formation_energy_eV_per_atom": -1.347, "energy_above_hull_meV_per_atom": 0, "cohesive_energy_eV_per_atom": 3.71, "band_gap_eV": 5.02, "gap_is_direct": false, "least_direct_gap_eV": 5.39, "density_g_per_cm3": 2.82, "volume_Å3_per_atom": 12.55, "magnetic_order": "none", "dimensions_of_bonding": 3, "is_polar": true, "nearest_neighbours_Å": {"H–O": 0.99, "Se–O": 1.7, "Li–O": 1.91, "Rb–O": 2.99}, "neighbours": {"Rb": "10 O at 2.99 to 3.64 Å, 2 Li at 3.50 and 4.05 Å and 4 Se at 3.64 to 4.05 Å [1 more O at 3.93 Å]", "Li": "4 O at 1.91 to 2.01 Å [LiO₄ tetrahedron, angles 106 to 118°]", "H1, H3 and H4": "1 O at 0.99 Å, facing 1 O at 1.69 to 1.71 Å (O–H···O 159 to 170°)", "H2": "1 O at 0.99 Å, facing 1 O at 1.77 Å (O–H···O 157°)", "Se": "3 O at 1.70 Å and 4 Rb at 3.64 to 4.05 Å", "O1": "1 Se at 1.70 Å, 1 Li at 1.94 Å and 1 Rb at 3.15 Å", "O2": "1 Se at 1.70 Å, 1 Li at 1.93 Å and 2 Rb at 3.03 and 3.40 Å", "O3": "2 H at 1.69 and 1.70 Å (bonded to other atoms), 1 Se at 1.70 Å and 2 Rb at 2.99 and 3.08 Å", "O4": "2 H at 0.99 Å (108° apart), 1 Li at 1.91 Å and 2 Rb at 3.13 and 3.64 Å", "O5": "2 H at 0.99 Å (100° apart), 1 Li at 2.01 Å and 2 Rb at 3.06 and 3.34 Å"}, "lowest_mixture_of_other_formulas": [{"formula": "H2O", "space_group": "Cmc2_1", "share_of_atoms": 0.5, "formation_energy_eV_per_atom": -1.045, "structure_is_from": "the Materials Project"}, {"formula": "Li2SeO3", "space_group": "C2/c", "share_of_atoms": 0.25, "formation_energy_eV_per_atom": -1.698, "structure_is_by_analogy": true}, {"formula": "Rb2SeO3", "space_group": "C2/m", "share_of_atoms": 0.25, "formation_energy_eV_per_atom": -1.58, "structure_is_by_analogy": true}], "energy_above_that_mixture_meV_per_atom": -5}, "structure": {"cell": {"a": 4.639, "b": 5.776, "c": 6.402, "alpha": 65.51, "beta": 75.95, "gamma": 89.43}, "sites": [["Rb", "1a", 0, 0, 0], ["Li", "1a", 0.3236, 0.2882, 0.3854], ["H", "1a", 0.4139, 0.47, 0.9667], ["H", "1a", 0.7271, 0.3377, 0.5702], ["H", "1a", 0.7553, 0.478, 0.9721], ["H", "1a", 0.7323, 0.0775, 0.5674], ["Se", "1a", 0.248, 0.7179, 0.543], ["O", "1a", 0.0729, 0.5304, 0.4564], ["O", "1a", 0.0673, 0.9853, 0.4649], ["O", "1a", 0.1235, 0.5785, 0.8448], ["O", "1a", 0.5539, 0.3894, 0.0641], ["O", "1a", 0.5882, 0.189, 0.6088]], "relaxed_in": "r²SCAN", "before_relaxation": {"source": "a calculated one from the Alexandria database", "space_group": "P1", "cell": {"a": 4.655, "b": 5.901, "c": 6.583, "alpha": 65.77, "beta": 76.32, "gamma": 88.96}, "sites": [["Rb", "1a", 0, 0, 0], ["Li", "1a", 0.3143, 0.282, 0.3854], ["H", "1a", 0.3803, 0.4718, 0.9691], ["H", "1a", 0.7227, 0.3319, 0.5665], ["H", "1a", 0.7268, 0.4787, 0.9711], ["H", "1a", 0.732, 0.0736, 0.5622], ["Se", "1a", 0.2263, 0.708, 0.5497], ["O", "1a", 0.0543, 0.5231, 0.4597], ["O", "1a", 0.0549, 0.9807, 0.4577], ["O", "1a", 0.0895, 0.5794, 0.846], ["O", "1a", 0.525, 0.3921, 0.0628], ["O", "1a", 0.5846, 0.1842, 0.6037]]}}, "notes_on_the_results": {"notes": ["Through its 4 O, Li shares corners with 2 Se. Through its 3 O, Se shares corners with 2 Li. That count leaves out Rb.", "The formation energy is relative to bcc Rb, bcc Li, H₂ molecules, trigonal Se and O₂ molecules.", "No moments survive from a start with parallel spins.", "The band gap is indirect, from the zone-boundary point k = (0.5, 0, 0.5) to the zone-boundary point k = (0, 0.5, 0.5). The least direct gap lies at the zone-boundary point k = (0, 0.5, 0.5). Here k is in the reciprocal axes of the conventional cell."]}, "run_times": {"relaxation_and_ground_state": ["The learned potential PET-MAD, first guess at the structure, which DFT may not use (12 atoms): 20 s on 4 vCPUs (AMD EPYC).", "r²SCAN single point (12 atoms, 80 k-points, spin-polarised): 26 s on 4 vCPUs (Intel Xeon).", "r²SCAN single point (12 atoms, 288 k-points): 13 s on 16 vCPUs (Intel Xeon).", "r²SCAN relaxation (12 atoms, 80 k-points, 8 steps): 8 s on 16 vCPUs (AMD EPYC).", "r²SCAN single point with band energies (12 atoms, 72 k-points, bands at 238 k-points): 8 s on 16 vCPUs (AMD EPYC).", "r²SCAN single point with band energies, 2 runs (12 atoms, 72 k-points): 34 s (bands at 45 k-points) and 40 s (bands at 67 k-points) on 4 vCPUs (Intel Xeon).", "Together these used 16 vCPU-minutes."]}}